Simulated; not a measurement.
{"formula": "Si3P4", "space_group": "P-43m", "property": "point defect", "of": {"defect": "C on P's site"}, "method": {"name": "r²SCAN supercell at one k-point, searched from several starting structures in PBEsol, corrected for its size, and set against HSE06's band edges", "program": "VASP 6.6.1, with our DFT code for the band edges and the permittivity, our DFT code for the search for higher spins, and pydefect 0.10.1 for the correction", "known_error": "Twenty-four acceptors' levels were 0.26 eV from measured ones on average, and mostly too deep; formation energies were 0.5 eV off for Schottky and Frenkel pairs, nearly all in halides, and a like calculation of neutral oxygen vacancies was 0.8 eV off."}, "notes": ["Charges from +1 to −1 were calculated, in a supercell of 56 atoms whose images lie 10.2 Å apart. There, at one mean-value k-point, away from Γ, VASP relaxed eight defect structures with PBEsol, and then, with r²SCAN, the best at each charge that the defect held. A relaxation stops, often at its first step in the second functional, once it is predicted to gain under 4 meV more in the first or 8 meV in the second, and that gain is counted. One that runs out of steps may have up to 50 meV left. The size correction (after Kumagai and Oba) uses a static permittivity of 13.1.", "Only the nearest neighbours are listed, so longer bonds may be left out."], "caution": "Some of these results are doubtful; see the notes after them.", "values": {"host_band_gap_eV": 1.02, "stable_charges": [0, -1], "further_charges_may_be_stable": true, "transition_levels": [{"charges": "0/-1", "above_valence_band_eV": 0.61, "below_conduction_band_eV": 0.41}], "formation_energy_with_fermi_level_at_valence_band_top_eV": {"0": 2.08, "-1": 2.69}, "formation_energy_with_fermi_level_in_mid_gap_eV": 2.08, "growth_for_these_energies": {"favours_the_defect": "most", "chemical_potentials_from_elements_at_0_K_eV": {"C": -0.35, "P": -0.11}, "in_equilibrium_with": ["the phases into which the crystal would decompose, in its place", "solid SiP from the Materials Project", "solid SiC from the Materials Project"]}, "unpaired_electrons": {"0": 1, "-1": 0}, "capture_of_a_carrier": {"charge_before": -1, "captures": "hole", "zero_phonon_line_eV": 0.61, "relaxation_energy_eV": null, "mean_phonon_energy_meV": null, "huang_rhys_factor": null, "classical_barrier_to_nonradiative_capture_eV": null, "emission_peak_if_radiative_eV": null, "emission_width_at_300_K_eV": null}}, "structure": {"cell": {"a": 5.083}, "sites": [["Si", "3c", 0, 0.5, 0.5], ["P", "4e", 0.2274, 0.2274, 0.2274]], "relaxed_in": "r²SCAN", "starting_structure": "a calculated one from the Alexandria database"}, "ground_state": {"method": "r²SCAN", "program": "our DFT code", "energy_above_hull_meV_per_atom": 31, "magnetic_order": "none"}, "notes_on_the_results": {"notes": ["Aligned by the mean electrostatic potential, HSE06's valence-band top lies 0.31 eV below r²SCAN's, and its conduction-band bottom 0.08 eV above r²SCAN's, whose gap is 0.63 eV with the supercell's settings. Unless it is said below, a deep level stays put while those edges move, so its depth changes by that edge's shift.", "It isn't known whether the defect can turn positive.", "At a charge of −1, it has 3 Si at 1.84 Å, where P had 3 Si at 2.27 Å, and lies 0.5 Å off the site. At a charge of 0, with one unpaired electron and 51% of the atoms' spin on one C, it has 3 Si at 1.89 Å, where P had 3 Si at 2.27 Å, and lies 0.6 Å off the site.", "These energies put the crystal 31 meV per atom above its competing phases of other formulas, so it is taken as level with them, which narrows the chemical potentials' range or fixes them.", "Where a closed shell's last filled and first empty orbitals lay close in energy and were at least partly localised, our DFT code relaxed it in r²SCAN both without spin and as a triplet. For the charge of +1, where they lay 0.05 eV apart, the triplet was then relaxed in VASP too, and there it lies 0.49 eV lower than the closed shell once the spread carriers have moved with the band edges (0.18 eV lower before), and so takes its place. No state with opposed spins and no net moment was sought.", "At a charge of −1 the defect can capture a hole from the valence-band top, which frees 0.61 eV. The energy that the atoms then give to phonons is uncertain, since before they move the captured carrier may lie partly in a band, so it isn't given, and nor is what follows from it. Any error in HSE06's gap passes into these energies.", "This method gives each carrier all of its band edge's move from r²SCAN to HSE06, or none of it, though a carrier may really take a part. Carriers that several atoms near the defect share are given none, which may leave the calculated state too low at a charge of +1 and 0. Carriers in a wide orbital are given all of it, which raises the calculated state by 0.3 eV at a charge of +1, and may be too much. So the energy at a charge of +1 turns on that, and isn't settled.", "These numbers aren't settled, and are only for information. With the Fermi level at the valence-band top, the formation energy came out at 2.27 eV at a charge of +1.", "The remaining notes are on the crystal's structure and ground state.", "At its size, the gap in r²SCAN is typically 20 to 40% too narrow, by our tests, and can be under half the real one."]}, "run_times": {"this_property": ["Our DFT code, r²SCAN single point (7 atoms, 5×5×5 k-mesh): 3 s on 4 vCPUs (Intel Xeon 6975P-C).", "Our DFT code, HSE06 single point with band energies (7 atoms, 108 k-points, bands at 2 k-points): 15 s on 16 vCPUs (AMD EPYC).", "Our DFT code, r²SCAN single point with band energies (7 atoms, 128 k-points, bands at 4 k-points): 4 s on 4 vCPUs (AMD EPYC).", "Our DFT code, r²SCAN DFPT Γ-point phonons, permittivity and Born charges with their ground state (7 atoms, 500 k-points, 14×14×14 k-mesh for the density and further k-points of its own for the field's response): 45 s on 16 vCPUs (AMD EPYC).", "pydefect, finite-size charge corrections, 16 runs: 2 to 4 s each on 4 vCPUs (AMD EPYC), summing to 36 s.", "Our DFT code, r²SCAN relaxation of a supercell's atoms, to compare its spins, 2 runs (56 atoms, 1 k-point): 56 s (3 steps) and 2.9 min (spin-polarised, 5 steps) on 4 vCPUs (Intel Xeon).", "Its runs, timed or not, include those on the perfect crystal, and any on an element, but not those behind its hull of competing phases."]}}